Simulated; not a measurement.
{"formula": "Ni2Fe3Sb(PO4)6", "space_group": "R3", "property": "Bader charges", "method": {"name": "r²SCAN+U (U = 2.4 eV on Ni and 2.5 eV on Fe), with Bader's analysis of the density", "program": "our DFT code", "known_error": "In our tests on over 100 crystals, our DFT code's and VASP's mean charges of an element differed by 0.01 e in the median, and by about 0.3 e at most, in perchlorates, where our DFT code's match a calculation with all the electrons."}, "notes": ["Sites are numbered by element in the order of the structure's list, and are given only where an element's atoms differ by 0.05 e or more.", "A Bader charge is not an oxidation state: in a salt it's usually smaller, and in an alloy it also counts how the atoms share the space.", "Our own script averages the atoms' charges, and gives any maximum of the density on a bond between two like atoms of a non-metal or metalloid to those atoms.", "The values leave out spin–orbit coupling.", "The remaining notes are on the crystal's structure and ground state.", "In our tests on oxides, the gap in r²SCAN with a U missed measured ones by 0.5 eV on average, and was about as often too wide as too narrow.", "r²SCAN+U can choose the wrong magnetic order, or give one to a crystal that really has none."], "caution": "The crystal's structure or ground state is in some doubt; see the notes after the results.", "values": {"mean_charges_e": {"Ni": 1.46, "Fe": 2.07, "Sb": 3.25, "P": 3.9, "O": -1.49}, "charges_of_unlike_sites_e": {"O1": -1.47, "O2": -1.5, "O3": -1.5, "O4": -1.45, "O5": -1.51, "O6": -1.51, "O7": -1.5, "O8": -1.49}, "mean_basin_volumes_Å3": {"Ni": 10.4, "Fe": 7.4, "Sb": 8.7, "P": 2.8, "O": 15.0}}, "structure": {"cell": {"a": 8.567, "c": 20.5}, "sites": [["Ni", "3a", 0, 0, -0.0011], ["Ni", "3a", 0, 0, 0.4936], ["Fe", "3a", 0, 0, 0.1384], ["Fe", "3a", 0, 0, 0.3498], ["Fe", "3a", 0, 0, 0.6368], ["Sb", "3a", 0, 0, 0.8512], ["P", "9b", 0.0037, 0.7077, 0.243], ["P", "9b", 0.0366, 0.3674, 0.4089], ["O", "9b", 0.0035, 0.1989, 0.8059], ["O", "9b", 0.0008, 0.8013, 0.3048], ["O", "9b", 0.0142, 0.1803, 0.4199], ["O", "9b", 0.0142, 0.8367, 0.9178], ["O", "9b", 0.1413, 0.6782, 0.8485], ["O", "9b", 0.1462, 0.4655, 0.3501], ["O", "9b", 0.1654, 0.6788, 0.2345], ["O", "9b", 0.1688, 0.4824, 0.7354]], "relaxed_in": "r²SCAN+U (U = 2.4 eV on Ni and 2.5 eV on Fe)", "starting_structure": "a calculated one from the Materials Project"}, "ground_state": {"method": "r²SCAN+U", "program": "our DFT code", "energy_above_hull_meV_per_atom": 22, "magnetic_order": "ferrimagnetic", "kind_of_order_is_decided_in_this_method": false}, "notes_on_the_results": {"notes": ["The remaining notes are on the crystal's structure and ground state.", "The magnetic order is undecided, since the lowest states are too close to rank with confidence."]}, "run_times": {"this_property": ["Our DFT code, r²SCAN+U single point with Bader charges (36 atoms, 98 k-points, spin-polarised): 89 s on 16 vCPUs (AMD EPYC)."]}}